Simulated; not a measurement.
{"formula": "Pd5Ge", "space_group": "C2/m", "property": "optical response and colour of a metal", "method": {"name": "r²SCAN", "program": "dft", "known_error": "In our tests on 21 metals, its reflectance near 633 nm missed the measured one by 4 percentage points in the median, but by 19 to 28 in copper, TiN and AuAl₂, and in an earlier test by 38 in VN."}, "notes": ["The spectrum is that of independent particles, without local fields or spin–orbit coupling. The free electrons' damping isn't calculated, but taken as 0.1 eV. The transitions between bands are smeared by 0.1 eV, and their lifetimes, which would smooth peaks and dips, are left out.", "A reflectance is a flat surface's at normal incidence, and the colour is that of its mirror reflection in daylight. They and ε are means over polarisations. The film is free-standing and has that mean ε, and the sunlight is AM1.5G. The sphere is far smaller than the wavelength, and a value for a range is a mean over photon energy.", "The lowest plasmon is taken as the first energy at which ε₁ rises through zero with an ε₂ under 2, or under 5 if that zero is sharp."], "caution": "The crystal's structure or ground state is in some doubt; see the notes after the results.", "structure": {"cell": {"a": 9.028, "b": 4.262, "c": 5.405, "beta": 120.54}, "sites": [["Pd", "2a", 0, 0, 0], ["Pd", "4i", 0.309, 0, 0.6758], ["Pd", "4i", 0.3573, 0, 0.2085], ["Ge", "2c", 0, 0, 0.5]], "relaxed_in": "r²SCAN", "starting_structure": "a calculated one from the Open Quantum Materials Database"}, "values": {"unscreened_plasma_energy_of_free_electrons_eV": 5.29, "least_unscreened_plasma_energy_over_polarisations_eV": 4.62, "polarisation_of_plasmon_and_onset": "in the direction in which the crystal conducts best", "lowest_plasmon_eV": null, "interband_onset_eV": null, "reflectance_percent": {"450 nm": 53, "550 nm": 57, "633 nm": 61, "650 nm": 62}, "permittivity_at_633_nm": {"ε1": -7.0, "ε2": 17}, "interband_ε2": {"0.5 eV": 69, "0.75 eV": 47, "1 eV": 37, "1.25 eV": 31, "1.5 eV": 23, "2 eV": 16, "3 eV": 11, "5 eV": 5.7}, "plasmonic_quality_−ε1/ε2_at_633_nm": 0.41, "colour_CIELAB": {"L*": 80, "a*": 1, "b*": 4, "C*": 5}, "sunlight_absorbed_by_an_opaque_piece_percent": 35, "daylight_through_a_10_nm_film_percent": 27, "width_of_hyperbolic_range_eV": 0.0, "absorption_of_a_small_sphere_in_water_um2_per_um3": {"400 to 700 nm": 19, "700 to 1350 nm": 4.6}, "mean_interband_ε2_from_800_to_2500_nm": 39}, "ground_state": {"method": "r²SCAN", "program": "dft", "energy_above_hull_meV_per_atom": 38, "magnetic_order": "none"}, "notes_on_the_results": {"notes": ["The free electrons' plasma energy is 5.29 eV (5.7 along b, 5.5 at 60° from c and 4.6 at 29° from a). The plasmon is given for light polarised in the direction in which the crystal conducts best. That polarisation's ε₁ first rises through zero at 5.37 eV, but with an ε₂ of 5.4 that is too damped to count as a plasmon. That polarisation has no plasmon up to 24 eV.", "For light polarised in the direction in which the crystal conducts best, the ε₂ of the transitions between bands is already over 1 at 0.3 eV, the lowest energy that is looked at, so no onset is given.", "At 633 nm, depending on the polarisation, the reflectance runs from 58 to 62%, a contrast of 4 points.", "The absorption of a small sphere of it in water has no strong, clear peak between 0.5 and 5 eV, but rises to 71 μm² per μm³ by 5 eV. The sphere's plasmon needs ε₁ near −3.5 and a small ε₂.", "From 4.94 eV to 5.48 eV, ε₁ is negative for one polarisation and positive for another, and that is the widest of several such stretches. But to count as hyperbolic it has to be larger in size than ε₂ in both, and no such range is 0.05 eV wide. Within that stretch it comes nearest at 5.12 eV, where ε is −0.55 + 6.1i nearly perpendicular to the bc plane and 0.24 + 6.0i at 8° from c.", "The remaining notes are on the crystal's structure and ground state.", "The crystal's relaxation moved far from the starting structure.", "The crystal lies 38 meV per atom above another structure of this formula, one from the Materials Project in space group C2/m too but with its atoms arranged differently."]}, "run_times": {"this_property": ["r²SCAN single point with independent-particle optics (6 atoms, 700 k-points, 350-point k-mesh for the optics, 107 bands, k·p interpolation between the k-points): 2.1 min on 4 vCPUs (AMD EPYC)."]}}